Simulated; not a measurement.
{"formula": "FeZnAl2", "space_group": "P4/mmm", "property": "relaxed structure and formation energy", "method": {"name": "r²SCAN", "program": "dft", "known_error": "On magnetic metals in our tests, it missed measured formation enthalpies by 0.08 eV per atom and volumes by 2% on average. Its competing phases and elements may have used any of our builds. Put on one zero, their energies agreed within 0.13 meV per atom in nine of ten, but about one magnetic run in fifty ended in another state."}, "notes": ["A learned potential took the relaxation's first steps, and DFT finished it. No distortion of lower symmetry was looked for, except any that an order of spins or orbitals brings, so the crystal may be unstable against one.", "The hull is built from a list of measured and predicted phases of these elements, in the same method. Most of those were relaxed by a learned potential and then loosely by DFT, which in a few left the potential's cell as it was.", "In our tests the cohesive energies of 22 transition metals missed by 0.4 eV per atom on average, and a compound carries its elements' errors in proportion.", "The states at the Fermi level are averaged over about 0.1 eV.", "The formation energy is relative to ferromagnetic bcc Fe, hcp Zn and fcc Al.", "Our list of phases has no other structure of this formula, so none was compared.", "r²SCAN puts the magnetic metals Cr, Fe and Co too low in energy beside many of their compounds, so one that has been made can seem unstable, most of all where that element is among its competing phases. In our tests, the formation energies of CoSb, Co₂P, Zr₂Co, HfCo₂, FeGe, FeSi and Cr₃Si lay about 0.1 to 0.2 eV per atom above measured ones, but those of Pt's alloys with Cr or Fe (CrPt₃, FePt, FePt₃ and Fe₃Pt) lay about as far below.", "r²SCAN can give a metal moments that are too large, or that the real one lacks, and can choose the wrong order."], "structure": {"cell": {"a": 2.999, "c": 5.867}, "sites": [["Fe", "1a", 0, 0, 0], ["Zn", "1b", 0, 0, 0.5], ["Al", "2h", 0.5, 0.5, 0.2256]], "relaxed_in": "r²SCAN", "before_relaxation": {"source": "a calculated one from the Alexandria database", "space_group": "P4/mmm", "cell": {"a": 2.924, "c": 6.305}, "sites": [["Fe", "1a", 0, 0, 0], ["Zn", "1b", 0, 0, 0.5], ["Al", "2h", 0.5, 0.5, 0.212]]}}, "values": {"formation_energy_eV_per_atom": -0.116, "energy_above_hull_meV_per_atom": 72, "cohesive_energy_eV_per_atom": 3.45, "band_gap_eV": 0.0, "states_at_fermi_level_per_eV_per_atom": 0.26, "unenhanced_sommerfeld_coefficient_mJ_per_K2_per_mol_of_atoms": 0.61, "density_g_per_cm3": 5.51, "volume_Å3_per_atom": 13.2, "magnetic_order": "antiferromagnetic", "kind_of_order_is_decided_in_this_method": true, "net_moment_μB_per_formula_unit": 0.0, "dimensions_of_bonding": 3, "is_polar": false, "nearest_neighbours_Å": {"Fe–Al": 2.5, "Zn–Al": 2.66}, "neighbours": {"Fe": "8 Al at 2.50 Å and 2 Zn at 2.93 Å", "Zn": "8 Al at 2.66 Å, 2 Fe at 2.93 Å and 4 Zn at 3.00 Å", "Al": "4 Fe at 2.50 Å, 5 Al (1 at 2.65 and 4 at 3.00 Å) and 4 Zn at 2.66 Å"}, "shortest_distances_of_other_pairs_Å": {"Fe–Fe": 3.0}, "lowest_mixture_of_other_formulas": [{"formula": "FeAl2", "space_group": "I4/mmm", "share_of_atoms": 0.75, "formation_energy_eV_per_atom": -0.251, "structure_is_by_analogy": true}, {"formula": "Zn", "share_of_atoms": 0.25}], "energy_above_that_mixture_meV_per_atom": 72}, "notes_on_the_results": {"notes": ["Its electrons could fill whole bands, but these overlap the next by at least 1.79 eV."]}, "run_times": {"relaxation_and_ground_state": ["The learned potential PET-OMat, first guess at the structure, which DFT may not use (4 atoms): 12 s on 4 vCPUs (AMD EPYC).", "r²SCAN single point, 30 runs: from 5 s (4 atoms, 968 k-points, light settings) to 33 s (8 atoms, 810 k-points, spin-polarised) on 4 vCPUs, summing to 4.9 min.", "r²SCAN single point, 2 runs (16 atoms, spin-polarised, light settings): 8 s (250 k-points) and 13 s (256 k-points) on 16 vCPUs (AMD EPYC).", "r²SCAN relaxation, 3 runs (4 atoms): from 8 s (810 k-points, 7 steps) to 22 s (576 k-points, spin-polarised, 9 steps) on 4 vCPUs (AMD EPYC), summing to 43 s.", "r²SCAN relaxation, 5 runs (spin-polarised): from 6 s (8 atoms, 360 k-points, 6 steps) to 20 s (4 atoms, 4,046 k-points, 5 steps) on 16 vCPUs, summing to 60 s.", "r²SCAN single point with band energies (8 atoms, 810 k-points, bands at 207 k-points, spin-polarised): 14 s on 16 vCPUs (Intel Xeon).", "Together these used 49 vCPU-minutes."]}}